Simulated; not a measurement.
{"formula": "TiSnO3", "space_group": "P4mm", "property": "effective masses", "method": {"name": "r²SCAN without spin–orbit coupling or phonons, as the bare bands' conductivity masses, averaged over each edge's carriers at 300 K", "program": "The DFT code and BoltzTraP2 26.3.1"}, "notes": ["A carrier's mass is the harmonic mean over directions.", "The distance to the next band is the least at one k-point, among the states within 0.1 eV of the edge.", "Values are capped at 50 mₑ. A heavier mass is only rough, and the interpolation's noise can make it far too light.", "The remaining notes are on the crystal's structure and ground state.", "The gap in r²SCAN is typically 20 to 30% too narrow, by our tests."], "caution": "Some of these results are doubtful; see the notes after them.", "structure": {"cell": {"a": 3.805, "c": 4.579}, "sites": [["Ti", "1a", 0, 0, 0], ["Sn", "1b", 0.5, 0.5, 0.4241], ["O", "1a", 0, 0, 0.6272], ["O", "2c", 0.5, 0, 0.1272]], "relaxed_in": "r²SCAN", "starting_structure": "a calculated one from the Alexandria database"}, "values": {"electron_mass_mₑ": 1.3, "electron_masses_by_direction_mₑ": {"in the ab plane": 0.88, "along c": "over 50"}, "electron_density_of_states_mass_mₑ": 3.7, "effective_density_of_conduction_states_at_300_K_per_cm3": 1.8e+20, "conduction_bottom_at": "Γ", "distance_to_the_next_conduction_band_eV": 0.91, "hole_mass_mₑ": 0.56, "hole_masses_by_direction_mₑ": {"in the ab plane": 0.44, "along c": 1.2}, "hole_density_of_states_mass_mₑ": 1.0, "effective_density_of_valence_states_at_300_K_per_cm3": 2.6e+19, "valence_top_at": "X", "distance_to_the_next_valence_band_eV": "over 3"}, "ground_state": {"method": "r²SCAN", "program": "dft", "energy_above_hull_meV_per_atom": 94, "magnetic_order": "none"}, "notes_on_the_results": {"notes": ["Electrons, whose edge lies at Γ: 0.88 mₑ in the ab plane and 4100 along c, with a harmonic mean of 1.32. Their density-of-states mass, with all bands and valleys, is 3.71 mₑ. At the edge's own wavevector, the next band lies 2.22 eV higher. Among the states within 0.1 eV of the edge, that vertical distance falls to about 0.91 eV.", "Holes, whose edge lies at X: 0.44 mₑ in the ab plane and 1.21 along c, with a harmonic mean of 0.56. Their density-of-states mass, with all bands and valleys, is 1.01 mₑ. At the edge's own wavevector, the next band lies 3.32 eV lower. Among the states within 0.1 eV of the edge, that vertical distance falls to about 3.16 eV.", "The gap of these bands, 1.25 eV, is well under HSE06's with spin–orbit coupling, 2.13, so their edges may be other states than the real ones, or have other shapes.", "The remaining notes are on the crystal's structure and ground state.", "Another structure of this formula, one from the Materials Project in space group R-3, lies 83 meV per atom below the crystal."], "on_the_method": {"known_error": "These bands' gap is far from HSE06's, which our tests don't cover, and a light band's mass can then be off by a factor of two or more."}}, "run_times": {"this_property": ["r²SCAN single point with band energies, 6 runs (5 atoms, 150 k-points): from 6 s (bands at 246 k-points) to 10 s (bands at 320 k-points) on 4 vCPUs (AMD EPYC), summing to 50 s.", "BoltzTraP2, band interpolation and Boltzmann transport (5 atoms, 2 bands, 605 irreducible k-points): 47 s on 4 vCPUs (AMD EPYC).", "Together these used 6.5 vCPU-minutes."]}}